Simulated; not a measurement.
{"formula": "C4H9NOS2", "space_group": "P-1", "property": "effective masses", "method": {"name": "r²SCAN+rVV10 without spin–orbit coupling or phonons, as the bare bands' conductivity masses, averaged over each edge's carriers at 300 K", "program": "The DFT code and BoltzTraP2 26.3.1"}, "notes": ["A carrier's mass is the harmonic mean over directions.", "The distance to the next band is the least at one k-point, among the states within 0.1 eV of the edge.", "Coordinates of k are in the reciprocal axes of the conventional cell.", "The remaining notes are on the crystal's structure and ground state.", "In a crystal of molecules, the gap in r²SCAN+rVV10 was typically 35 to 45% narrower than by G₀W₀ in our tests."], "caution": "Some of these results are doubtful; see the notes after them.", "structure": {"cell": {"a": 6.489, "b": 6.746, "c": 8.058, "alpha": 110.41, "beta": 94.05, "gamma": 94}, "sites": [["C", "2i", 0.0537, 0.4159, 0.2233], ["C", "2i", 0.1938, 0.2183, 0.4537], ["C", "2i", 0.2253, 0.3781, 0.1007], ["C", "2i", 0.4181, 0.0835, 0.2125], ["H", "2i", 0.0868, 0.5563, 0.845], ["H", "2i", 0.0983, 0.5563, 0.3423], ["H", "2i", 0.1366, 0.1699, 0.5592], ["H", "2i", 0.1797, 0.2429, 0.9773], ["H", "2i", 0.2556, 0.3853, 0.5094], ["H", "2i", 0.2595, 0.5208, 0.0684], ["H", "2i", 0.2922, 0.9949, 0.1097], ["H", "2i", 0.4067, 0.8479, 0.4477], ["H", "2i", 0.4431, 0.9999, 0.8127], ["O", "2i", 0.3008, 0.8741, 0.3648], ["N", "2i", 0.3635, 0.0922, 0.388], ["S", "2i", 0.0293, 0.8013, 0.7047], ["S", "2i", 0.4744, 0.342, 0.198]], "relaxed_in": "r²SCAN+rVV10", "starting_structure": "a measured one from the Crystallography Open Database"}, "values": {"electron_mass_mₑ": 2.7, "electron_masses_by_direction_mₑ": {"at 21° from b": 1.8, "at 17° from [111]": 2.3, "at 15° from [1−1−1]": 8.5}, "electron_density_of_states_mass_mₑ": 6.1, "effective_density_of_conduction_states_at_300_K_per_cm3": 3.8e+20, "conduction_bottom_at": "near k = (0.19, 0.33, 0.06)", "distance_to_the_next_conduction_band_eV": 0.06, "hole_mass_mₑ": 4.3, "hole_masses_by_direction_mₑ": {"at 17° from [111]": 2.4, "at 20° from [1−10]": 5.1, "at 21° from [10−1]": 12}, "hole_density_of_states_mass_mₑ": 6.4, "effective_density_of_valence_states_at_300_K_per_cm3": 4.1e+20, "valence_top_at": "near k = (−0.19, 0.33, 0.02)", "distance_to_the_next_valence_band_eV": 0.05}, "ground_state": {"method": "r²SCAN+rVV10", "program": "dft", "energy_above_hull_meV_per_atom": 254, "magnetic_order": "none"}, "notes_on_the_results": {"notes": ["The remaining notes are on the crystal's structure and ground state.", "Its volume ends 6% smaller than in the measured structure from which it began. The calculation leaves out thermal and zero-point expansion.", "The crystal's relaxation began in space group P1 with 34 atoms in the primitive cell, and ended within 0.03 Å of the higher symmetry of space group P-1."], "on_the_method": {"known_error": "We have no test on crystals of molecules or on bands as narrow as its holes', whose masses depend strongly on the functional, and whose real carriers often hop as small polarons."}}, "run_times": {"this_property": ["r²SCAN+rVV10 single point with band energies, 6 runs (34 atoms, 36 k-points): from 7 s (bands at 2 k-points) to 31 s (bands at 320 k-points) on 16 vCPUs (AMD EPYC), summing to 2.2 min.", "BoltzTraP2, band interpolation and Boltzmann transport (34 atoms, 7 bands, 602 irreducible k-points): 7 s on 4 vCPUs (AMD EPYC).", "Together these used 36 vCPU-minutes."]}}